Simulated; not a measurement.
{"formula": "SrFe(AsO4)2", "space_group": "C2/m", "property": "lattice thermal conductivity", "of": {"temperature_K": 300}, "method": {"name": "harmonic phonons by finite displacements in r²SCAN+U", "program": "Our DFT code for the forces and phonopy 4.13 for the interpolation, with our own scripts for the force constants and sums", "known_error": "In our tests of r²SCAN, 11 of 136 crystals with a measured structure had an imaginary mode, and in 7 crystals whose lowest mode was at 20i to 73i cm⁻¹, VASP's lay within 9 cm⁻¹ of it."}, "notes": ["Its magnetic state has less symmetry than its space group, as has any distortion that comes with it, which can split modes, and where it makes two kinds of one named point, the softer is listed.", "Wavevectors q are in the reciprocal axes of the conventional cell.", "The remaining notes are on the crystal's structure and ground state.", "In our tests on oxides, the gap in r²SCAN with a U missed measured ones by 0.5 eV on average, and was about as often too wide as too narrow.", "r²SCAN+U can choose the wrong magnetic order, or give one to a crystal that really has none."], "caution": "Some of these results are doubtful; see the notes after them.", "values": {"conductivity_W_per_m_K": null}, "structure": {"cell": {"a": 7.859, "b": 5.463, "c": 7.475, "beta": 95.24}, "sites": [["Sr", "2a", 0, 0, 0], ["Fe", "2c", 0, 0, 0.5], ["As", "4i", 0.3756, 0, 0.7147], ["O", "4i", 0.2323, 0, 0.5273], ["O", "4i", 0.3059, 0, 0.917], ["O", "8j", 0.0031, 0.2452, 0.3021]], "relaxed_in": "r²SCAN+U (U = 2.5 eV on Fe)", "starting_structure": "a guess, made by putting other elements into a structure that a learned potential had relaxed, and scaling its cell"}, "ground_state": {"method": "r²SCAN+U", "program": "our DFT code", "energy_above_hull_meV_per_atom": 92, "magnetic_order": "antiferromagnetic"}, "notes_on_the_results": {"notes": ["No conductivity was calculated, since the Boltzmann equation needs every phonon to be real.", "There are imaginary modes at 4 of the 8 wavevectors that were calculated. The lowest calculated mode is 82i cm⁻¹ at q = (0, 0, 1/2). It has 80% of its kinetic energy on O and 12% on Sr, and moves the atoms mostly along b. O moves furthest. So the crystal would distort at 0 K, unless zero-point motion prevents it. Heat can make such a structure stable, which harmonic phonons can't show."]}, "run_times": {"this_property": ["Our DFT code, r²SCAN+U single point, 178 runs (spin-polarised): from 50 s (24 atoms, 240 k-points) to 4.0 min (48 atoms, 120 k-points) on 16 vCPUs, summing to 5.2 h.", "Our DFT code, PBEsol+U single point, 3 runs (24 atoms, spin-polarised): from 8 s (45 k-points) to 18 s (128 k-points) on 16 vCPUs, summing to 37 s.", "Our DFT code, PBEsol+U single point, 2 runs (24 atoms, 16 k-points, spin-polarised, light settings): 8 s each on 4 vCPUs (AMD EPYC).", "Our DFT code, PBEsol+U search for the lowest filling of the orbitals, 2 runs (24 atoms, 12 k-points, spin-polarised, light settings): 6 to 7 s each on 4 vCPUs (AMD EPYC).", "Our DFT code, PBEsol+U relaxation (24 atoms, 72 k-points, spin-polarised, 11 steps): 34 s on 16 vCPUs (AMD EPYC).", "Our DFT code, PBEsol+U single point with band energies, 3 runs (24 atoms, 128 k-points, spin-polarised): from 15 s (bands at 15 k-points) to 38 s (bands at 39 k-points) on 16 vCPUs, summing to 87 s.", "Our DFT code, PBEsol+U DFPT permittivity and Born charges with their ground state (24 atoms, 128 k-points, further k-points of its own for the field's response, spin-polarised): 2.0 min on 16 vCPUs (AMD EPYC).", "phonopy, phonon spectrum and thermal properties from given force constants (12 atoms): 6 s on 4 vCPUs (AMD EPYC).", "phonopy, phonon density of states from given force constants (12 atoms): 3 s on 4 vCPUs (AMD EPYC).", "Together these used 85 vCPU-hours."]}}